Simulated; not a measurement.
{"material": "amorphous SiO₂/largely crystalline HfO₂ with an oxide layer of 50% Ca and 50% Sc", "family": "dipole layers between amorphous silica and largely crystalline hafnia", "design": {"dopant": "Sc", "codopant": "Ca", "share": 50}, "added_cations_1e14_per_cm2": {"Ca": 3.63, "Sc": 3.63}, "method": "Learned potentials made this structure. NEP89 quenched the two films, and PET-MAD relaxed them, and then, with every mass set to 25 u, melted the middle of the stack at 5000 K, held it at 3200 K for 4.5 ps, cooled it to 1400 K in 9 ps and then to 100 K, and relaxed it. r²SCAN at 500 eV (PAW, Γ point, dipole correction) then relaxed it for up to 12 steps, towards 0.12 eV/Å. Atoms tagged 0 stayed where the potentials put them, and those tagged 2 moved as one body. The undoped stacks' and crystalline oxides' values were calculated beforehand in the DFT code, with the same PAW files. A threshold shift is the vacuum step of a blank, which is the same stack with a layer of HfO₂, less this stack's.", "check_against_measurements": "This method missed its check: for six elements, differences between mean shifts were 0.32 V off, where 0.25 was allowed and predicting no change gives 0.44. That supports a large change's direction, and not its size. The other quantities are unchecked. No measured shift was compared for Ca. Measured with Sc alone, in other stacks: −0.05 V for a whole film of its oxide, with fixed charge taken out (Adachi et al., ECS Transactions 11(4), 157, 2007).", "limits": "There is no silicon channel, gate metal or fixed charge, and the layer was put at the interface by hand. The potentials have no explicit long-range electrostatics. PET-MAD's energies favour large dipoles more than r²SCAN's do, so it probably exaggerates differences between layers. The slab's free faces can set its gap. The melt's height is fixed by an assumed volume for each oxide, which the added thickness mostly repeats.", "note": "This is one small glass. Its step scatters from glass to glass by 0.6 to 1.2 V, depending on the layer, so only the mean of many is a prediction. A state's shares are as the DFT code divides it among the atoms, and another division would give other shares.", "zero_of_the_shifts": "The blank only adds HfO₂ to HfO₂, which should shift nothing, yet its vacuum step lies 0.26 ± 0.05 V from that of the stack with no layer, for an unknown cause. So the zero of these shifts is unsure by about that much, and those from the blank were mostly more negative than the measured ones.", "threshold_shift_of_all_cells_V": {"mean": -0.496, "standard_error": 0.076, "cells": 128, "mean_from_the_stack_with_no_layer": -0.231}, "r2SCAN": {"vacuum_step_hafnia_less_silica_eV": -0.322, "slab_gap_eV": 4.205, "highest_filled_state_shares": {"Si": 0.0, "O": 0.95, "Hf": 0.05, "Ca": 0.0, "Sc": 0.0}, "lowest_empty_state_shares": {"Si": 0.11, "O": 0.49, "Hf": 0.1, "Ca": 0.06, "Sc": 0.24}, "threshold_shift_V": -1.653, "largest_force_left_eV_per_angstrom": 0.099, "dopants": {"Ca": {"effective_coordination_number": 5.08, "oxygen_bond_angstrom": 2.361, "share_of_its_oxygens_on_Si": 0.82, "share_of_its_oxygens_on_Hf": 0.36}, "Sc": {"effective_coordination_number": 5.17, "oxygen_bond_angstrom": 2.072, "share_of_its_oxygens_on_Si": 0.5, "share_of_its_oxygens_on_Hf": 0.64}}, "Si_O_Si_bridges": 38, "oxygens_on_one_Si": 20, "O_O_bonds": 0}, "structure_from_the_learned_potentials": {"cell_angstrom": [10.5, 10.5, 29.0], "elements": "Si Si O O O Si O Si Si O O Si O O Si O O O O O O Si O O Si Si Si Si O O O Si O O O O Si O Si O O O O O Si O O O Si O O Si O Si O O Si O O O Si O Si O O O O O Si O Si O O O O Hf O Hf O Hf O O Hf O Hf Hf O O Hf O O O Hf O Hf O Hf O O O Hf O Hf O Hf Hf O Hf O O O O O O O O O O O O Hf O O O O Hf Hf O O Hf O O O Hf Hf Hf O Hf O O Hf O O O O Ca O O Ca Sc O O Sc Ca O Sc O Sc Ca O O O", "tags": "011011000100011110110110101111011001110111111100100100111010000011000100212111112222122221121212211111221112212111212121221212121222212221112211111111111111111111", "positions_angstrom": [[5.265, 9.789, 6.426], [7.566, 5.771, 9.481], [1.71, 1.846, 19.112], [4.364, 3.748, 6.831], [8.808, 5.594, 10.671], [9.582, 1.742, 15.919], [2.082, 4.79, 7.482], [4.171, 7.804, 8.44], [0.012, 1.104, 7.153], [2.603, 7.959, 12.368], [4.382, 6.175, 8.159], [0.307, 8.926, 6.162], [2.952, 1.602, 7.636], [0.097, 1.849, 14.608], [7.211, 0.63, 14.475], [2.046, 4.027, 15.971], [0.599, 8.268, 13.845], [5.263, 8.869, 7.804], [9.493, 2.693, 12.269], [7.133, 9.532, 14.106], [6.665, 4.502, 8.952], [3.801, 7.224, 11.489], [1.787, 2.935, 9.374], [0.81, 10.486, 6.265], [10.267, 1.437, 13.054], [8.231, 9.89, 6.399], [1.166, 5.318, 15.395], [9.434, 7.03, 11.199], [1.953, 6.512, 16.204], [9.556, 0.031, 12.929], [0.596, 0.721, 8.651], [3.757, 10.074, 16.407], [2.571, 3.252, 11.77], [3.448, 6.298, 5.79], [4.139, 8.991, 5.5], [1.217, 1.187, 12.36], [2.7, 1.612, 11.803], [7.275, 2.675, 10.754], [2.056, 1.378, 8.969], [8.586, 0.56, 15.378], [9.415, 8.123, 10.014], [1.804, 5.774, 13.835], [6.6, 6.579, 10.497], [3.417, 0.905, 15.551], [7.816, 2.894, 12.276], [3.763, 1.161, 12.886], [1.498, 8.148, 5.371], [10.365, 4.466, 8.958], [1.344, 7.11, 13.034], [6.758, 9.815, 5.74], [2.825, 8.132, 7.581], [6.055, 3.306, 9.863], [8.307, 6.558, 8.251], [2.994, 7.885, 5.974], [5.053, 7.21, 12.484], [2.804, 0.872, 10.329], [3.835, 4.281, 11.989], [8.932, 0.849, 6.79], [3.968, 7.954, 10.048], [9.318, 9.075, 5.472], [3.603, 5.219, 7.051], [0.397, 2.699, 7.043], [4.455, 2.186, 7.438], [5.073, 0.924, 6.601], [5.007, 3.842, 10.962], [3.254, 5.682, 11.358], [5.297, 2.321, 8.837], [10.45, 8.149, 7.58], [1.056, 3.74, 8.151], [8.544, 7.478, 12.506], [9.045, 8.014, 8.41], [8.076, 9.159, 7.832], [2.048, 5.715, 23.57], [5.567, 4.576, 19.888], [9.044, 5.715, 23.566], [9.016, 8.405, 18.102], [3.75, 7.598, 18.04], [3.735, 6.155, 19.515], [10.182, 1.484, 17.388], [7.41, 0.484, 19.502], [9.037, 2.905, 23.626], [2.043, 0.464, 23.576], [0.295, 1.756, 23.204], [0.299, 0.503, 21.62], [5.563, 3.547, 18.006], [9.05, 9.594, 22.106], [9.049, 0.466, 23.577], [0.294, 3.229, 21.817], [3.796, 7.004, 23.202], [7.427, 4.652, 17.918], [4.008, 2.423, 18.475], [5.545, 8.154, 23.629], [7.176, 5.974, 19.492], [5.541, 0.464, 23.562], [0.153, 5.804, 19.457], [7.304, 0.497, 21.619], [2.047, 4.342, 22.098], [0.281, 9.421, 17.965], [2.135, 4.571, 19.893], [4.005, 10.265, 17.972], [6.815, 6.307, 12.541], [5.588, 10.09, 19.99], [9.041, 4.34, 22.1], [7.282, 5.751, 21.62], [8.936, 3.166, 18.364], [1.737, 7.941, 17.597], [7.299, 9.693, 17.921], [5.539, 4.344, 22.102], [2.048, 2.907, 23.626], [0.237, 4.19, 18.166], [2.046, 8.157, 23.628], [10.427, 6.91, 17.747], [1.999, 9.92, 20.001], [6.96, 2.13, 18.458], [7.3, 8.475, 21.817], [9.152, 1.718, 19.73], [5.541, 5.712, 23.58], [9.039, 9.703, 19.881], [3.784, 0.495, 21.614], [2.426, 9.198, 16.07], [5.546, 9.586, 22.099], [5.538, 2.905, 23.626], [5.034, 9.077, 16.055], [3.797, 8.471, 21.809], [8.693, 3.04, 16.221], [3.791, 1.755, 23.196], [2.236, 3.534, 18.107], [3.793, 3.219, 21.801], [8.947, 4.533, 19.986], [7.295, 7.004, 23.204], [0.299, 8.475, 21.807], [0.3, 5.752, 21.615], [7.288, 3.225, 21.807], [0.307, 0.44, 19.363], [0.299, 7.008, 23.198], [2.047, 9.593, 22.1], [3.8, 5.748, 21.618], [6.807, 8.228, 15.787], [8.812, 8.344, 15.922], [5.548, 7.176, 19.821], [7.291, 1.758, 23.198], [9.051, 8.155, 23.629], [3.848, 4.929, 17.897], [6.664, 6.632, 14.602], [4.342, 4.213, 13.501], [0.428, 4.234, 10.983], [10.115, 5.285, 15.191], [5.981, 1.154, 15.295], [8.026, 5.042, 15.677], [4.563, 2.328, 14.701], [5.33, 3.728, 16.02], [7.421, 4.372, 12.839], [9.206, 8.945, 14.031], [4.021, 5.523, 15.598], [7.305, 1.694, 13.218], [5.405, 8.702, 18.468], [6.963, 7.234, 17.577], [3.478, 0.777, 19.591], [2.264, 10.043, 13.959], [0.41, 6.592, 11.746], [8.88, 7.064, 19.64], [1.829, 7.023, 19.488]]}, "structure_after_r2SCAN": {"cell_angstrom": [10.5, 10.5, 29.0], "elements": "Si Si O O O Si O Si Si O O Si O O Si O O O O O O Si O O Si Si Si Si O O O Si O O O O Si O Si O O O O O Si O O O Si O O Si O Si O O Si O O O Si O Si O O O O O Si O Si O O O O Hf O Hf O Hf O O Hf O Hf Hf O O Hf O O O Hf O Hf O Hf O O O Hf O Hf O Hf Hf O Hf O O O O O O O O O O O O Hf O O O O Hf Hf O O Hf O O O Hf Hf Hf O Hf O O Hf O O O O Ca O O Ca Sc O O Sc Ca O Sc O Sc Ca O O O", "tags": "011011000100011110110110101111011001110111111100100100111010000011000100212111112222122221121212211111221112212111212121221212121222212221112211111111111111111111", "positions_angstrom": [[5.265, 9.789, 6.426], [7.514, 5.796, 9.455], [1.362, 1.829, 19.011], [4.364, 3.748, 6.831], [8.717, 5.592, 10.647], [9.367, 1.72, 15.764], [2.082, 4.79, 7.482], [4.171, 7.804, 8.44], [0.012, 1.104, 7.153], [2.461, 7.958, 12.298], [4.382, 6.175, 8.159], [0.307, 8.926, 6.162], [2.952, 1.602, 7.636], [-0.07, 1.829, 14.503], [7.02, 0.607, 14.357], [1.735, 3.942, 15.784], [0.416, 8.243, 13.751], [5.263, 8.869, 7.804], [9.394, 2.692, 12.183], [6.926, 9.524, 13.949], [6.665, 4.502, 8.952], [3.662, 7.224, 11.429], [1.791, 2.931, 9.356], [0.81, 10.486, 6.265], [10.158, 1.424, 12.943], [8.231, 9.89, 6.399], [0.911, 5.247, 15.205], [9.313, 7.035, 11.181], [1.611, 6.436, 16.08], [9.49, 0.002, 12.801], [0.596, 0.721, 8.651], [3.438, 10.022, 16.219], [2.503, 3.259, 11.7], [3.448, 6.298, 5.79], [4.139, 8.991, 5.5], [1.132, 1.223, 12.272], [2.63, 1.628, 11.751], [7.201, 2.648, 10.715], [2.056, 1.378, 8.969], [8.424, 0.486, 15.225], [9.355, 8.142, 10.012], [1.688, 5.75, 13.714], [6.527, 6.636, 10.416], [3.165, 0.866, 15.373], [7.729, 2.89, 12.23], [3.692, 1.163, 12.811], [1.498, 8.148, 5.371], [10.365, 4.466, 8.958], [1.199, 7.103, 12.964], [6.758, 9.815, 5.74], [2.825, 8.132, 7.581], [6.019, 3.33, 9.848], [8.307, 6.558, 8.251], [2.994, 7.885, 5.974], [4.91, 7.169, 12.411], [2.784, 0.846, 10.311], [3.738, 4.318, 11.894], [8.932, 0.849, 6.79], [3.888, 7.994, 10.02], [9.318, 9.075, 5.472], [3.603, 5.219, 7.051], [0.397, 2.699, 7.043], [4.455, 2.186, 7.438], [5.073, 0.924, 6.601], [4.947, 3.92, 10.891], [3.112, 5.689, 11.239], [5.297, 2.321, 8.837], [10.45, 8.149, 7.58], [1.056, 3.74, 8.151], [8.397, 7.469, 12.462], [9.045, 8.014, 8.41], [8.076, 9.159, 7.832], [1.653, 5.676, 23.358], [5.191, 4.54, 19.685], [8.648, 5.676, 23.354], [8.673, 8.376, 17.938], [3.399, 7.533, 17.82], [3.361, 6.111, 19.314], [9.952, 1.488, 17.234], [7.031, 0.436, 19.292], [8.642, 2.866, 23.414], [1.647, 0.425, 23.364], [-0.101, 1.717, 22.992], [-0.097, 0.464, 21.408], [5.196, 3.502, 17.846], [8.655, 9.554, 21.894], [8.653, 0.427, 23.366], [-0.101, 3.19, 21.606], [3.4, 6.965, 22.99], [7.072, 4.612, 17.714], [3.641, 2.344, 18.228], [5.15, 8.115, 23.417], [6.808, 5.943, 19.29], [5.146, 0.425, 23.35], [-0.214, 5.766, 19.253], [6.908, 0.458, 21.408], [1.651, 4.303, 21.887], [-0.079, 9.402, 17.755], [1.752, 4.539, 19.684], [3.634, 10.178, 17.786], [6.676, 6.281, 12.471], [5.21, 10.053, 19.773], [8.646, 4.301, 21.888], [6.886, 5.712, 21.408], [8.569, 3.128, 18.185], [1.383, 7.92, 17.413], [6.942, 9.662, 17.689], [5.143, 4.305, 21.891], [1.653, 2.867, 23.415], [-0.135, 4.17, 17.95], [1.65, 8.118, 23.416], [10.059, 6.884, 17.555], [1.627, 9.867, 19.782], [6.591, 2.093, 18.281], [6.905, 8.436, 21.605], [8.774, 1.67, 19.518], [5.146, 5.673, 23.369], [8.667, 9.668, 19.672], [3.388, 0.456, 21.403], [2.099, 9.164, 15.87], [5.151, 9.547, 21.887], [5.143, 2.866, 23.415], [4.704, 9.034, 15.829], [3.401, 8.432, 21.597], [8.404, 2.976, 16.018], [3.395, 1.716, 22.984], [1.87, 3.473, 17.929], [3.397, 3.18, 21.59], [8.569, 4.49, 19.775], [6.9, 6.965, 22.992], [-0.097, 8.436, 21.595], [-0.095, 5.713, 21.403], [6.893, 3.186, 21.596], [-0.046, 0.414, 19.174], [-0.097, 6.969, 22.986], [1.652, 9.553, 21.889], [3.405, 5.709, 21.406], [6.514, 8.228, 15.625], [8.516, 8.29, 15.774], [5.172, 7.136, 19.629], [6.896, 1.719, 22.986], [8.655, 8.115, 23.418], [3.475, 4.868, 17.714], [6.451, 6.599, 14.476], [4.229, 4.257, 13.402], [0.364, 4.266, 11.002], [9.887, 5.23, 14.836], [5.798, 1.134, 15.184], [7.833, 5.041, 15.536], [4.358, 2.299, 14.59], [5.016, 3.71, 15.874], [7.314, 4.358, 12.78], [9.018, 8.959, 13.951], [3.749, 5.525, 15.464], [7.2, 1.675, 13.131], [5.04, 8.641, 18.275], [6.595, 7.202, 17.396], [3.115, 0.73, 19.393], [2.064, 10.002, 13.772], [0.294, 6.588, 11.678], [8.507, 7.022, 19.456], [1.462, 6.988, 19.279]]}, "run_times": ["melt and quench of 2 cells with the learned potential PET-MAD, 64 runs (162 atoms): 2,606 to 8,072 s each on 4 vCPUs (AMD EPYC, Intel Xeon).", "r²SCAN relaxation, 128 runs (162 atoms): 84 to 991 s each on 16 vCPUs (AMD EPYC, Intel Xeon).", "HSE06 single point, 4 runs (162 atoms): 425 to 813 s each on 16 vCPUs (AMD EPYC, Intel Xeon)."]}